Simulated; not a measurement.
{"formula": "Ba5Ge2Br2", "space_group": "Cmce", "property": "band gap", "method": {"name": "HSE06, without phonons or spin–orbit coupling, but for the values that name the coupling", "program": "dft", "known_error": "In our tests on 27 semiconductors to which it gave under 1 eV, HSE06 missed the measured gap by 0.2 eV on average."}, "notes": ["In our tests on 16 gaps under 4 eV, HSE06 with the coupling was 0.2 eV narrower than measured on average, and it can be 1 eV narrower in an ionic crystal."], "values": {"band_gap_eV": 0.46, "gap_type": "direct", "valence_top_at": "Γ", "conduction_bottom_at": "Γ", "least_direct_gap_eV": 0.46, "band_gap_with_spin_orbit_eV": 0.41}, "structure": {"cell": {"a": 16.388, "b": 9.255, "c": 9.272}, "sites": [["Ba", "4a", 0, 0, 0], ["Ba", "16g", 0.119, 0.1436, 0.3596], ["Ge", "8f", 0, 0.1599, 0.6598], ["Br", "8d", 0.2028, 0, 0]], "relaxed_in": "r²SCAN+rVV10", "starting_structure": "a calculated one from the Alexandria database"}, "ground_state": {"method": "r²SCAN+rVV10", "program": "dft", "energy_above_hull_meV_per_atom": 46, "band_gap_eV": 0.31, "magnetic_order": "none"}, "notes_on_the_results": {"notes": ["The gap with spin–orbit coupling is HSE06's, less the 0.05 eV that the coupling takes from the gap in r²SCAN on this structure."]}, "run_times": {"this_property": ["HSE06 single point with band energies (18 atoms, 3×3×3 k-mesh, bands at 5 k-points): 46 s on 32 vCPUs (Intel Xeon).", "r²SCAN single point (18 atoms, 3×3×3 k-mesh): 27 s on 4 vCPUs (Intel Xeon).", "r²SCAN single point (18 atoms, 72 k-points): 10 s on 16 vCPUs (Intel Xeon).", "r²SCAN single point with band energies (18 atoms, 36 k-points, bands at 55 k-points): 27 s on 16 vCPUs (Intel Xeon).", "r²SCAN single point with band energies (18 atoms, 36 k-points, bands at 4 k-points): 31 s on 4 vCPUs (Intel Xeon).", "r²SCAN+SOC single point with band energies (18 atoms, 3×3×3 k-mesh, with a search for the band edges over many further k-points): 69 s on 16 vCPUs (Intel Xeon).", "Together these used 57 vCPU-minutes.", "Of these, the runs added for a study of the band edges with spin–orbit coupling (methods run: r²SCAN, r²SCAN+SOC) used 32 vCPU-minutes.", "A calculation may also rest on runs that weren't added for it."]}}